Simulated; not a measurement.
{"material": "amorphous Sc₀.₈Si₀.₂O₁.₁₆N₀.₂₉ on GaN", "family": "amorphous insulators on GaN and silicon carbide", "design": {"channel": "GaN", "host": "Sc", "guest": "Si", "share": 0.2, "nitrogen": 0.2}, "what": "one periodic stack of amorphous Sc₀.₈Si₀.₂O₁.₁₆N₀.₂₉ and GaN(0001), with two interfaces", "formula": "Ga120Sc40H18N136O65Si10", "method": "Quenched from the melt with the learned potential PET-MAD, and partly relaxed in r²SCAN with the channel's inner planes held. The barriers use this stack's line-up, HSE06 edges for the channel, and dielectric-dependent PBE0 edges for the vibrating glass. The channel is two mirrored halves, whose backs are capped with hydrogen and face each other across a gap.", "check_against_measurements": {"summary": "Barriers for holes were compared with 18 photoemission values from three groups, mostly of simple oxides on GaN. A change of insulator within one group's values was 0.63 eV off, against 1.03 eV for predicting no change, but among the metal oxides alone it was hardly better than predicting no change. Barriers for electrons failed the same check (1.6 eV off, no better than no change), and oxynitrides, the interface's own dipole and the other properties are unchecked.", "properties": {"barrier for holes": {"bar": "missed, with an error in a change of 0.63 eV, where 0.5 was allowed and predicting no change gives 1.03", "least_change_taken_as_resolved": "0.65 eV"}}, "failed": {"barrier for electrons": "an error in a change of 1.63 eV, against a bar of 0.50 and 1.60 for predicting no change"}}, "known_limit": "Against 12 measured cases on GaN and SiC, ten of this method's conduction edges were within about 0.8 eV, as often high as low. MgO's was about 3 eV too low, and that of an oxide of Al and Ti 1.5 eV too high. So a change in the barrier for electrons between insulators was no better than predicting none.", "caveats": ["By our own rule, a cell is partly crystallised if its cations' strongest Bragg peak is over half a perfect crystal's. Glassy ones have 0.15 to 0.4 of it, and some lie between.", "The hybrid's gaps of these glasses can miss those of real films by about 2 eV either way. Silica's is 9.9 eV against a measured 8.9 (Afanas'ev and Stesmans, 2000), and MgO's barriers on GaN are 2.3 eV for holes and 0.1 for electrons, against a measured 1.2 and 2.8 (Supardan and colleagues, 2019)."], "quench_ps": 13.8, "partly_crystallised": false, "strongest_bragg_peak_of_the_cations": 0.28, "barriers_ev": {"electrons": 1.943, "holes": -0.248}, "r2scan_gap_at_one_k_point_ev": 1.461, "largest_force_left_ev_angstrom": 0.078, "structure_from_learned_potential": {"lattice_angstrom": [[9.567, 5.524, 0.0], [-9.567, 5.524, 0.0], [0.0, 0.0, 46.863]], "sites_fractional": [["Ga", 0.9965, 0.4924, 0.6024], ["Ga", 0.1656, 0.8296, 0.5913], ["Ga", 0.0041, 0.9995, 0.6016], ["Ga", 0.1723, 0.3262, 0.6004], ["Ga", 0.333, 0.6613, 0.5975], ["Ga", 0.3397, 0.1684, 0.5986], ["Ga", 0.5034, 0.4988, 0.5984], ["Ga", 0.6645, 0.8302, 0.5973], ["Ga", 0.503, 0.995, 0.5948], ["Ga", 0.6695, 0.3297, 0.6003], ["Ga", 0.8401, 0.6659, 0.5995], ["Ga", 0.8355, 0.1593, 0.5991], ["N", 0.1643, 0.6606, 0.5858], ["N", 0.335, 0.9983, 0.5847], ["N", 0.1704, 0.1617, 0.5854], ["N", 0.3348, 0.4965, 0.5852], ["N", 0.4985, 0.8265, 0.5831], ["N", 0.5048, 0.3321, 0.585], ["N", 0.6709, 0.6666, 0.5852], ["N", 0.8356, 0.9935, 0.5856], ["N", 0.6696, 0.1638, 0.585], ["N", 0.8346, 0.4957, 0.5856], ["N", 0.0033, 0.8366, 0.5843], ["N", 0.0042, 0.3292, 0.5865], ["Ga", 0.1656, 0.6634, 0.5428], ["Ga", 0.3344, 0.0016, 0.5421], ["Ga", 0.1666, 0.166, 0.5437], ["Ga", 0.3333, 0.4985, 0.5434], ["Ga", 0.5001, 0.8318, 0.5421], ["Ga", 0.5014, 0.3336, 0.5434], ["Ga", 0.6673, 0.6665, 0.5434], ["Ga", 0.8342, 0.9995, 0.5436], ["Ga", 0.6685, 0.168, 0.5432], ["Ga", 0.8336, 0.4992, 0.544], ["Ga", 0.9982, 0.8342, 0.5426], ["Ga", 0.001, 0.333, 0.5444], ["N", 0.0, 0.5, 0.5296], ["N", 0.1667, 0.8333, 0.5296], ["N", 0.0, 0.0, 0.5296], ["N", 0.1667, 0.3333, 0.5296], ["N", 0.3333, 0.6667, 0.5296], ["N", 0.3333, 0.1667, 0.5296], ["N", 0.5, 0.5, 0.5296], ["N", 0.6667, 0.8333, 0.5296], ["N", 0.5, 0.0, 0.5296], ["N", 0.6667, 0.3333, 0.5296], ["N", 0.8333, 0.6667, 0.5296], ["N", 0.8333, 0.1667, 0.5296], ["Ga", 0.0, 0.5, 0.4879], ["Ga", 0.1667, 0.8333, 0.4879], ["Ga", 0.0, 0.0, 0.4879], ["Ga", 0.1667, 0.3333, 0.4879], ["Ga", 0.3333, 0.6667, 0.4879], ["Ga", 0.3333, 0.1667, 0.4879], ["Ga", 0.5, 0.5, 0.4879], ["Ga", 0.6667, 0.8333, 0.4879], ["Ga", 0.5, 0.0, 0.4879], ["Ga", 0.6667, 0.3333, 0.4879], ["Ga", 0.8333, 0.6667, 0.4879], ["Ga", 0.8333, 0.1667, 0.4879], ["N", 0.1667, 0.6667, 0.4742], ["N", 0.3333, 1.0, 0.4742], ["N", 0.1667, 0.1667, 0.4742], ["N", 0.3333, 0.5, 0.4742], ["N", 0.5, 0.8333, 0.4742], ["N", 0.5, 0.3333, 0.4742], ["N", 0.6667, 0.6667, 0.4742], ["N", 0.8333, 1.0, 0.4742], ["N", 0.6667, 0.1667, 0.4742], ["N", 0.8333, 0.5, 0.4742], ["N", 0.0, 0.8333, 0.4742], ["N", 1.0, 0.3333, 0.4742], ["Ga", 0.1667, 0.6667, 0.4325], ["Ga", 0.3333, 1.0, 0.4325], ["Ga", 0.1667, 0.1667, 0.4325], ["Ga", 0.3333, 0.5, 0.4325], ["Ga", 0.5, 0.8333, 0.4325], ["Ga", 0.5, 0.3333, 0.4325], ["Ga", 0.6667, 0.6667, 0.4325], ["Ga", 0.8333, 1.0, 0.4325], ["Ga", 0.6667, 0.1667, 0.4325], ["Ga", 0.8333, 0.5, 0.4325], ["Ga", 0.0, 0.8333, 0.4325], ["Ga", 1.0, 0.3333, 0.4325], ["N", 0.0, 0.5, 0.4188], ["N", 0.1667, 0.8333, 0.4188], ["N", 0.0, 0.0, 0.4188], ["N", 0.1667, 0.3333, 0.4188], ["N", 0.3333, 0.6667, 0.4188], ["N", 0.3333, 0.1667, 0.4188], ["N", 0.5, 0.5, 0.4188], ["N", 0.6667, 0.8333, 0.4188], ["N", 0.5, 0.0, 0.4188], ["N", 0.6667, 0.3333, 0.4188], ["N", 0.8333, 0.6667, 0.4188], ["N", 0.8333, 0.1667, 0.4188], ["Ga", 0.0, 0.5, 0.377], ["Ga", 0.1667, 0.8333, 0.377], ["Ga", 0.0, 0.0, 0.377], ["Ga", 0.1667, 0.3333, 0.377], ["Ga", 0.3333, 0.6667, 0.377], ["Ga", 0.3333, 0.1667, 0.377], ["Ga", 0.5, 0.5, 0.377], ["Ga", 0.6667, 0.8333, 0.377], ["Ga", 0.5, 0.0, 0.377], ["Ga", 0.6667, 0.3333, 0.377], ["Ga", 0.8333, 0.6667, 0.377], ["Ga", 0.8333, 0.1667, 0.377], ["N", 0.1667, 0.6667, 0.3634], ["N", 0.3333, 1.0, 0.3634], ["N", 0.1667, 0.1667, 0.3634], ["N", 0.3333, 0.5, 0.3634], ["N", 0.5, 0.8333, 0.3634], ["N", 0.5, 0.3333, 0.3634], ["N", 0.6667, 0.6667, 0.3634], ["N", 0.8333, 1.0, 0.3634], ["N", 0.6667, 0.1667, 0.3634], ["N", 0.8333, 0.5, 0.3634], ["N", 0.0, 0.8333, 0.3634], ["N", 1.0, 0.3333, 0.3634], ["H", 0.3333, 1.0, 0.3416], ["H", 0.1667, 0.1667, 0.3416], ["H", 0.3333, 0.5, 0.3416], ["H", 0.5, 0.8333, 0.3416], ["H", 0.6667, 0.6667, 0.3416], ["H", 0.6667, 0.1667, 0.3416], ["H", 0.8333, 0.5, 0.3416], ["H", 0.0, 0.8333, 0.3416], ["H", 1.0, 0.3333, 0.3416], ["Ga", 0.0015, 0.5038, 0.0007], ["Ga", 0.1684, 0.8343, 0.9993], ["Ga", 0.0001, 0.9984, 0.0025], ["Ga", 0.1633, 0.3286, 0.0039], ["Ga", 0.3336, 0.669, 0.0013], ["Ga", 0.3374, 0.1663, 0.9987], ["Ga", 0.5007, 0.5018, 0.9968], ["Ga", 0.6666, 0.8311, 0.0025], ["Ga", 0.4978, 0.9978, 0.0001], ["Ga", 0.6686, 0.3357, 0.001], ["Ga", 0.8337, 0.6668, 0.9985], ["Ga", 0.8331, 0.1648, 0.0013], ["N", 0.1676, 0.6692, 0.0142], ["N", 0.3331, 0.9998, 0.0135], ["N", 0.17, 0.1644, 0.014], ["N", 0.3326, 0.4986, 0.0129], ["N", 0.4995, 0.8329, 0.0145], ["N", 0.4999, 0.3357, 0.0129], ["N", 0.6648, 0.6627, 0.0138], ["N", 0.8344, 0.0001, 0.0149], ["N", 0.6669, 0.166, 0.0131], ["N", 0.8348, 0.5016, 0.0142], ["N", 0.0019, 0.8332, 0.0136], ["N", 0.9976, 0.3336, 0.014], ["Ga", 0.1667, 0.6674, 0.0557], ["Ga", 0.333, 0.9999, 0.0552], ["Ga", 0.1679, 0.1658, 0.056], ["Ga", 0.3349, 0.5006, 0.0553], ["Ga", 0.4998, 0.8335, 0.0559], ["Ga", 0.4997, 0.3342, 0.0549], ["Ga", 0.6664, 0.6651, 0.0552], ["Ga", 0.8335, 0.9999, 0.0563], ["Ga", 0.6664, 0.1666, 0.0554], ["Ga", 0.8335, 0.5008, 0.0555], ["Ga", 0.0001, 0.8324, 0.0554], ["Ga", 0.9991, 0.3338, 0.056], ["N", 0.0, 0.5, 0.0691], ["N", 0.1667, 0.8333, 0.0691], ["N", 0.0, 0.0, 0.0691], ["N", 0.1667, 0.3333, 0.0691], ["N", 0.3333, 0.6667, 0.0691], ["N", 0.3333, 0.1667, 0.0691], ["N", 0.5, 0.5, 0.0691], ["N", 0.6667, 0.8333, 0.0691], ["N", 0.5, 0.0, 0.0691], ["N", 0.6667, 0.3333, 0.0691], ["N", 0.8333, 0.6667, 0.0691], ["N", 0.8333, 0.1667, 0.0691], ["Ga", 0.0, 0.5, 0.1108], ["Ga", 0.1667, 0.8333, 0.1108], ["Ga", 0.0, 0.0, 0.1108], ["Ga", 0.1667, 0.3333, 0.1108], ["Ga", 0.3333, 0.6667, 0.1108], ["Ga", 0.3333, 0.1667, 0.1108], ["Ga", 0.5, 0.5, 0.1108], ["Ga", 0.6667, 0.8333, 0.1108], ["Ga", 0.5, 0.0, 0.1108], ["Ga", 0.6667, 0.3333, 0.1108], ["Ga", 0.8333, 0.6667, 0.1108], ["Ga", 0.8333, 0.1667, 0.1108], ["N", 0.1667, 0.6667, 0.1245], ["N", 0.3333, 1.0, 0.1245], ["N", 0.1667, 0.1667, 0.1245], ["N", 0.3333, 0.5, 0.1245], ["N", 0.5, 0.8333, 0.1245], ["N", 0.5, 0.3333, 0.1245], ["N", 0.6667, 0.6667, 0.1245], ["N", 0.8333, 1.0, 0.1245], ["N", 0.6667, 0.1667, 0.1245], ["N", 0.8333, 0.5, 0.1245], ["N", 0.0, 0.8333, 0.1245], ["N", 1.0, 0.3333, 0.1245], ["Ga", 0.1667, 0.6667, 0.1663], ["Ga", 0.3333, 1.0, 0.1663], ["Ga", 0.1667, 0.1667, 0.1663], ["Ga", 0.3333, 0.5, 0.1663], ["Ga", 0.5, 0.8333, 0.1663], ["Ga", 0.5, 0.3333, 0.1663], ["Ga", 0.6667, 0.6667, 0.1663], ["Ga", 0.8333, 1.0, 0.1663], ["Ga", 0.6667, 0.1667, 0.1663], ["Ga", 0.8333, 0.5, 0.1663], ["Ga", 0.0, 0.8333, 0.1663], ["Ga", 1.0, 0.3333, 0.1663], ["N", 0.0, 0.5, 0.1799], ["N", 0.1667, 0.8333, 0.1799], ["N", 0.0, 0.0, 0.1799], ["N", 0.1667, 0.3333, 0.1799], ["N", 0.3333, 0.6667, 0.1799], ["N", 0.3333, 0.1667, 0.1799], ["N", 0.5, 0.5, 0.1799], ["N", 0.6667, 0.8333, 0.1799], ["N", 0.5, 0.0, 0.1799], ["N", 0.6667, 0.3333, 0.1799], ["N", 0.8333, 0.6667, 0.1799], ["N", 0.8333, 0.1667, 0.1799], ["Ga", 0.0, 0.5, 0.2217], ["Ga", 0.1667, 0.8333, 0.2217], ["Ga", 0.0, 0.0, 0.2217], ["Ga", 0.1667, 0.3333, 0.2217], ["Ga", 0.3333, 0.6667, 0.2217], ["Ga", 0.3333, 0.1667, 0.2217], ["Ga", 0.5, 0.5, 0.2217], ["Ga", 0.6667, 0.8333, 0.2217], ["Ga", 0.5, 0.0, 0.2217], ["Ga", 0.6667, 0.3333, 0.2217], ["Ga", 0.8333, 0.6667, 0.2217], ["Ga", 0.8333, 0.1667, 0.2217], ["N", 0.1667, 0.6667, 0.2353], ["N", 0.3333, 1.0, 0.2353], ["N", 0.1667, 0.1667, 0.2353], ["N", 0.3333, 0.5, 0.2353], ["N", 0.5, 0.8333, 0.2353], ["N", 0.5, 0.3333, 0.2353], ["N", 0.6667, 0.6667, 0.2353], ["N", 0.8333, 1.0, 0.2353], ["N", 0.6667, 0.1667, 0.2353], ["N", 0.8333, 0.5, 0.2353], ["N", 0.0, 0.8333, 0.2353], ["N", 1.0, 0.3333, 0.2353], ["H", 0.3333, 1.0, 0.2571], ["H", 0.1667, 0.1667, 0.2571], ["H", 0.3333, 0.5, 0.2571], ["H", 0.5, 0.8333, 0.2571], ["H", 0.6667, 0.6667, 0.2571], ["H", 0.6667, 0.1667, 0.2571], ["H", 0.8333, 0.5, 0.2571], ["H", 0.0, 0.8333, 0.2571], ["H", 1.0, 0.3333, 0.2571], ["O", 0.0335, 0.477, 0.7426], ["O", 0.2883, 0.8233, 0.9055], ["O", 0.332, 0.6904, 0.7506], ["Sc", 0.8213, 0.6388, 0.7794], ["O", 0.5107, 0.0398, 0.8558], ["Sc", 0.1685, 0.6651, 0.9364], ["O", 0.3099, 0.5886, 0.848], ["O", 0.7114, 0.4611, 0.799], ["Si", 0.0623, 0.0901, 0.7326], ["O", 0.8182, 0.2763, 0.8098], ["Sc", 0.295, 0.7173, 0.7095], ["O", 0.709, 0.5256, 0.9112], ["N", 0.2671, 0.5332, 0.6979], ["O", 0.4589, 0.2769, 0.825], ["O", 0.4448, 0.7314, 0.8001], ["O", 0.008, 0.0214, 0.9612], ["O", 0.007, 0.2886, 0.679], ["Sc", 0.3744, 0.0302, 0.9302], ["N", 0.8478, 0.5847, 0.7392], ["Sc", 0.7453, 0.6949, 0.7177], ["Sc", 0.4044, 0.884, 0.7754], ["Si", 0.1636, 0.4375, 0.8439], ["Sc", 0.6431, 0.2117, 0.8858], ["Sc", 0.3792, 0.1248, 0.7224], ["O", 0.0871, 0.2488, 0.7394], ["O", 0.1718, 0.4998, 0.9151], ["N", 0.5432, 0.0679, 0.7972], ["Si", 0.1551, 0.8358, 0.8896], ["Sc", 0.3453, 0.433, 0.7196], ["Sc", 0.3883, 0.0633, 0.8242], ["O", 0.2118, 0.3265, 0.6389], ["Si", 0.8365, 0.6567, 0.8932], ["O", 0.5411, 0.5996, 0.7262], ["O", 0.0847, 0.6779, 0.7031], ["N", 0.841, 0.6809, 0.9589], ["Sc", 0.5021, 0.6662, 0.7631], ["O", 0.3691, 0.1732, 0.6383], ["O", 0.1355, 0.2999, 0.9631], ["O", 0.7489, 0.2308, 0.7432], ["O", 0.1511, 0.3092, 0.8659], ["O", 0.1873, 0.8439, 0.8561], ["Sc", 0.8331, 0.2856, 0.6607], ["O", 0.8759, 0.4245, 0.6997], ["O", 0.6679, 0.8354, 0.9635], ["O", 0.4834, 0.2195, 0.9068], ["N", 0.6996, 0.535, 0.6861], ["O", 0.0229, 0.0299, 0.6407], ["Sc", 0.8825, 0.0335, 0.6707], ["Sc", 0.5192, 0.3436, 0.9396], ["O", 0.8159, 0.1282, 0.6378], ["O", 0.3648, 0.1698, 0.9593], ["N", 0.5784, 0.8172, 0.8496], ["O", 0.5645, 0.1997, 0.6935], ["O", 0.3685, 0.2988, 0.6932], ["Sc", 0.6649, 0.2614, 0.7803], ["O", 0.3419, 0.6714, 0.638], ["O", 0.6772, 0.3512, 0.9615], ["O", 0.6623, 0.3037, 0.6401], ["Sc", 0.6292, 0.4613, 0.8353], ["O", 0.5618, 0.0349, 0.9095], ["O", 0.4767, 0.9491, 0.6337], ["Sc", 0.0095, 0.8514, 0.9389], ["Sc", 0.4805, 0.874, 0.8814], ["O", 0.1613, 0.367, 0.8126], ["Sc", 0.6818, 0.3797, 0.719], ["N", 0.932, 0.9551, 0.7508], ["O", 0.4204, 0.9685, 0.7347], ["O", 0.7123, 0.7387, 0.7729], ["O", 0.7377, 0.3752, 0.8547], ["Sc", 0.1078, 0.1131, 0.8842], ["O", 0.123, 0.587, 0.7993], ["N", 0.0189, 0.445, 0.8535], ["Si", 0.0009, 0.158, 0.9497], ["Sc", 0.6712, 0.0391, 0.8245], ["Sc", 0.1676, 0.4574, 0.6603], ["Sc", 0.9421, 0.2819, 0.7194], ["Sc", 0.6264, 0.0402, 0.7245], ["O", 0.8516, 0.1424, 0.9604], ["N", 0.8178, 0.0027, 0.802], ["O", 0.781, 0.8316, 0.6867], ["O", 0.4973, 0.9888, 0.961], ["O", 0.1728, 0.8391, 0.9587], ["N", 0.4867, 0.505, 0.9547], ["Si", 0.4789, 0.8155, 0.6494], ["Sc", 0.2028, 0.1478, 0.665], ["O", 0.9443, 0.0089, 0.8605], ["O", 0.0123, 0.1717, 0.9153], ["O", 0.2789, 0.0208, 0.6847], ["N", 0.1732, 0.1211, 0.8095], ["O", 0.6243, 0.838, 0.9069], ["Si", 0.7876, 0.9183, 0.7706], ["Sc", 0.8412, 0.4878, 0.9385], ["O", 0.5349, 0.5097, 0.6371], ["O", 0.9757, 0.7757, 0.8016], ["O", 0.2039, 0.0882, 0.7439], ["O", 0.0515, 0.0773, 0.6977], ["Sc", 0.2924, 0.4812, 0.9445], ["N", 0.257, 0.9045, 0.7959], ["Sc", 0.7528, 0.843, 0.871], ["O", 0.3466, 0.4552, 0.767], ["Sc", 0.652, 0.9794, 0.9399], ["O", 0.7741, 0.6599, 0.8617], ["O", 0.5329, 0.2827, 0.7484], ["O", 0.4997, 0.5453, 0.8248], ["Sc", 0.3266, 0.3246, 0.8025], ["O", 0.6216, 0.816, 0.6383], ["O", 0.8284, 0.3352, 0.9105], ["Sc", 0.5383, 0.3718, 0.6627], ["Sc", 0.9312, 0.6021, 0.6656], ["Si", 0.4652, 0.6729, 0.8307], ["O", 0.0092, 0.5225, 0.9612], ["Si", 0.9692, 0.5559, 0.7239], ["Sc", 0.0032, 0.1292, 0.8222], ["O", 0.6477, 0.9072, 0.7525], ["N", 0.0015, 0.6868, 0.9037], ["O", 0.8398, 0.7978, 0.9078], ["O", 0.7798, 0.1065, 0.6968], ["Sc", 0.7042, 0.6846, 0.6554], ["Sc", 0.442, 0.0664, 0.6627], ["Sc", 0.6761, 0.6901, 0.9393], ["Si", 0.853, 0.3336, 0.8422], ["N", 0.1665, 0.9823, 0.905], ["Sc", 0.115, 0.9632, 0.7816], ["O", 0.4651, 0.8536, 0.6825], ["Sc", 0.0006, 0.3476, 0.8944], ["Sc", 0.1171, 0.736, 0.8189], ["N", 0.875, 0.699, 0.638], ["Sc", 0.1768, 0.4992, 0.7726], ["O", 0.8027, 0.1829, 0.8601], ["O", 0.3105, 0.651, 0.9617], ["N", 0.9918, 0.4791, 0.6425]]}, "structure_after_r2scan": {"lattice_angstrom": [[9.567, 5.524, 0.0], [-9.567, 5.524, 0.0], [0.0, 0.0, 46.863]], "sites_fractional": [["Ga", 0.9948, 0.4935, 0.6028], ["Ga", 0.1652, 0.8314, 0.5917], ["Ga", 0.0026, 0.0013, 0.6023], ["Ga", 0.1708, 0.3277, 0.6009], ["Ga", 0.3311, 0.6627, 0.5972], ["Ga", 0.3387, 0.1689, 0.5997], ["Ga", 0.5018, 0.4996, 0.5987], ["Ga", 0.6616, 0.8315, 0.5975], ["Ga", 0.5015, 0.998, 0.5947], ["Ga", 0.6695, 0.3328, 0.6004], ["Ga", 0.8389, 0.6678, 0.5996], ["Ga", 0.834, 0.1613, 0.5996], ["N", 0.1628, 0.6619, 0.5854], ["N", 0.3337, 0.0004, 0.5845], ["N", 0.17, 0.1634, 0.5858], ["N", 0.3337, 0.4978, 0.5852], ["N", 0.4968, 0.8289, 0.583], ["N", 0.5033, 0.3328, 0.5853], ["N", 0.6687, 0.6681, 0.5851], ["N", 0.8337, 0.9951, 0.5859], ["N", 0.6689, 0.1661, 0.585], ["N", 0.8342, 0.498, 0.5854], ["N", 0.0028, 0.8388, 0.5844], ["N", 0.0028, 0.3299, 0.5866], ["Ga", 0.1652, 0.6636, 0.543], ["Ga", 0.3341, 0.002, 0.5424], ["Ga", 0.1668, 0.1663, 0.5443], ["Ga", 0.3331, 0.4986, 0.5437], ["Ga", 0.5, 0.8322, 0.5422], ["Ga", 0.5011, 0.3335, 0.5438], ["Ga", 0.667, 0.6667, 0.5437], ["Ga", 0.8341, 0.9998, 0.544], ["Ga", 0.6687, 0.1685, 0.5434], ["Ga", 0.8336, 0.4995, 0.5442], ["Ga", 0.9982, 0.8347, 0.5429], ["Ga", 0.0009, 0.3332, 0.5447], ["N", 0.0, 0.5, 0.5296], ["N", 0.1667, 0.8333, 0.5296], ["N", 0.0, 0.0, 0.5296], ["N", 0.1667, 0.3333, 0.5296], ["N", 0.3333, 0.6667, 0.5296], ["N", 0.3333, 0.1667, 0.5296], ["N", 0.5, 0.5, 0.5296], ["N", 0.6667, 0.8333, 0.5296], ["N", 0.5, 0.0, 0.5296], ["N", 0.6667, 0.3333, 0.5296], ["N", 0.8333, 0.6667, 0.5296], ["N", 0.8333, 0.1667, 0.5296], ["Ga", 0.0, 0.5, 0.4879], ["Ga", 0.1667, 0.8333, 0.4879], ["Ga", 0.0, 0.0, 0.4879], ["Ga", 0.1667, 0.3333, 0.4879], ["Ga", 0.3333, 0.6667, 0.4879], ["Ga", 0.3333, 0.1667, 0.4879], ["Ga", 0.5, 0.5, 0.4879], ["Ga", 0.6667, 0.8333, 0.4879], ["Ga", 0.5, 0.0, 0.4879], ["Ga", 0.6667, 0.3333, 0.4879], ["Ga", 0.8333, 0.6667, 0.4879], ["Ga", 0.8333, 0.1667, 0.4879], ["N", 0.1667, 0.6667, 0.4742], ["N", 0.3333, 1.0, 0.4742], ["N", 0.1667, 0.1667, 0.4742], ["N", 0.3333, 0.5, 0.4742], ["N", 0.5, 0.8333, 0.4742], ["N", 0.5, 0.3333, 0.4742], ["N", 0.6667, 0.6667, 0.4742], ["N", 0.8333, 1.0, 0.4742], ["N", 0.6667, 0.1667, 0.4742], ["N", 0.8333, 0.5, 0.4742], ["N", 0.0, 0.8333, 0.4742], ["N", 1.0, 0.3333, 0.4742], ["Ga", 0.1667, 0.6667, 0.4325], ["Ga", 0.3333, 1.0, 0.4325], ["Ga", 0.1667, 0.1667, 0.4325], ["Ga", 0.3333, 0.5, 0.4325], ["Ga", 0.5, 0.8333, 0.4325], ["Ga", 0.5, 0.3333, 0.4325], ["Ga", 0.6667, 0.6667, 0.4325], ["Ga", 0.8333, 1.0, 0.4325], ["Ga", 0.6667, 0.1667, 0.4325], ["Ga", 0.8333, 0.5, 0.4325], ["Ga", 0.0, 0.8333, 0.4325], ["Ga", 1.0, 0.3333, 0.4325], ["N", 0.0, 0.5, 0.4188], ["N", 0.1667, 0.8333, 0.4188], ["N", 0.0, 0.0, 0.4188], ["N", 0.1667, 0.3333, 0.4188], ["N", 0.3333, 0.6667, 0.4188], ["N", 0.3333, 0.1667, 0.4188], ["N", 0.5, 0.5, 0.4188], ["N", 0.6667, 0.8333, 0.4188], ["N", 0.5, 0.0, 0.4188], ["N", 0.6667, 0.3333, 0.4188], ["N", 0.8333, 0.6667, 0.4188], ["N", 0.8333, 0.1667, 0.4188], ["Ga", 0.0, 0.5, 0.377], ["Ga", 0.1667, 0.8333, 0.377], ["Ga", 0.0, 0.0, 0.377], ["Ga", 0.1667, 0.3333, 0.377], ["Ga", 0.3333, 0.6667, 0.377], ["Ga", 0.3333, 0.1667, 0.377], ["Ga", 0.5, 0.5, 0.377], ["Ga", 0.6667, 0.8333, 0.377], ["Ga", 0.5, 0.0, 0.377], ["Ga", 0.6667, 0.3333, 0.377], ["Ga", 0.8333, 0.6667, 0.377], ["Ga", 0.8333, 0.1667, 0.377], ["N", 0.1667, 0.6667, 0.3634], ["N", 0.3333, 1.0, 0.3634], ["N", 0.1667, 0.1667, 0.3634], ["N", 0.3333, 0.5, 0.3634], ["N", 0.5, 0.8333, 0.3634], ["N", 0.5, 0.3333, 0.3634], ["N", 0.6667, 0.6667, 0.3634], ["N", 0.8333, 1.0, 0.3634], ["N", 0.6667, 0.1667, 0.3634], ["N", 0.8333, 0.5, 0.3634], ["N", 0.0, 0.8333, 0.3634], ["N", 1.0, 0.3333, 0.3634], ["H", 0.3333, 1.0, 0.3416], ["H", 0.1667, 0.1667, 0.3416], ["H", 0.3333, 0.5, 0.3416], ["H", 0.5, 0.8333, 0.3416], ["H", 0.6667, 0.6667, 0.3416], ["H", 0.6667, 0.1667, 0.3416], ["H", 0.8333, 0.5, 0.3416], ["H", 0.0, 0.8333, 0.3416], ["H", 1.0, 0.3333, 0.3416], ["Ga", 0.0004, 0.5062, 0.0001], ["Ga", 0.1674, 0.8366, 0.9987], ["Ga", 0.9993, 0.0011, 0.002], ["Ga", 0.1626, 0.3307, 0.0035], ["Ga", 0.3321, 0.6706, 0.0008], ["Ga", 0.3368, 0.1682, 0.9987], ["Ga", 0.4986, 0.5039, 0.9964], ["Ga", 0.6655, 0.8337, 0.0016], ["Ga", 0.4964, 0.9991, 0.9995], ["Ga", 0.6675, 0.3379, 0.0008], ["Ga", 0.8328, 0.6695, 0.9981], ["Ga", 0.8319, 0.1668, 0.0009], ["N", 0.1667, 0.6713, 0.014], ["N", 0.3325, 0.0016, 0.0135], ["N", 0.1692, 0.1667, 0.0139], ["N", 0.331, 0.5005, 0.0129], ["N", 0.4985, 0.8344, 0.0142], ["N", 0.4992, 0.3378, 0.0129], ["N", 0.6636, 0.6655, 0.0135], ["N", 0.8336, 0.0021, 0.0146], ["N", 0.666, 0.1677, 0.0129], ["N", 0.8341, 0.5037, 0.014], ["N", 0.0015, 0.8362, 0.0134], ["N", 0.9967, 0.3356, 0.0138], ["Ga", 0.1666, 0.6678, 0.0554], ["Ga", 0.3329, 1.0, 0.055], ["Ga", 0.1679, 0.1661, 0.0557], ["Ga", 0.3347, 0.5009, 0.0551], ["Ga", 0.4997, 0.8337, 0.0556], ["Ga", 0.4996, 0.3346, 0.0547], ["Ga", 0.6662, 0.6654, 0.0548], ["Ga", 0.8332, 1.0, 0.056], ["Ga", 0.6662, 0.1667, 0.0551], ["Ga", 0.8335, 0.5011, 0.0552], ["Ga", 0.0002, 0.8328, 0.0551], ["Ga", 0.9989, 0.3341, 0.0557], ["N", 0.0, 0.5, 0.0691], ["N", 0.1667, 0.8333, 0.0691], ["N", 0.0, 0.0, 0.0691], ["N", 0.1667, 0.3333, 0.0691], ["N", 0.3333, 0.6667, 0.0691], ["N", 0.3333, 0.1667, 0.0691], ["N", 0.5, 0.5, 0.0691], ["N", 0.6667, 0.8333, 0.0691], ["N", 0.5, 0.0, 0.0691], ["N", 0.6667, 0.3333, 0.0691], ["N", 0.8333, 0.6667, 0.0691], ["N", 0.8333, 0.1667, 0.0691], ["Ga", 0.0, 0.5, 0.1108], ["Ga", 0.1667, 0.8333, 0.1108], ["Ga", 0.0, 0.0, 0.1108], ["Ga", 0.1667, 0.3333, 0.1108], ["Ga", 0.3333, 0.6667, 0.1108], ["Ga", 0.3333, 0.1667, 0.1108], ["Ga", 0.5, 0.5, 0.1108], ["Ga", 0.6667, 0.8333, 0.1108], ["Ga", 0.5, 0.0, 0.1108], ["Ga", 0.6667, 0.3333, 0.1108], ["Ga", 0.8333, 0.6667, 0.1108], ["Ga", 0.8333, 0.1667, 0.1108], ["N", 0.1667, 0.6667, 0.1245], ["N", 0.3333, 1.0, 0.1245], ["N", 0.1667, 0.1667, 0.1245], ["N", 0.3333, 0.5, 0.1245], ["N", 0.5, 0.8333, 0.1245], ["N", 0.5, 0.3333, 0.1245], ["N", 0.6667, 0.6667, 0.1245], ["N", 0.8333, 1.0, 0.1245], ["N", 0.6667, 0.1667, 0.1245], ["N", 0.8333, 0.5, 0.1245], ["N", 0.0, 0.8333, 0.1245], ["N", 1.0, 0.3333, 0.1245], ["Ga", 0.1667, 0.6667, 0.1663], ["Ga", 0.3333, 1.0, 0.1663], ["Ga", 0.1667, 0.1667, 0.1663], ["Ga", 0.3333, 0.5, 0.1663], ["Ga", 0.5, 0.8333, 0.1663], ["Ga", 0.5, 0.3333, 0.1663], ["Ga", 0.6667, 0.6667, 0.1663], ["Ga", 0.8333, 1.0, 0.1663], ["Ga", 0.6667, 0.1667, 0.1663], ["Ga", 0.8333, 0.5, 0.1663], ["Ga", 0.0, 0.8333, 0.1663], ["Ga", 1.0, 0.3333, 0.1663], ["N", 0.0, 0.5, 0.1799], ["N", 0.1667, 0.8333, 0.1799], ["N", 0.0, 0.0, 0.1799], ["N", 0.1667, 0.3333, 0.1799], ["N", 0.3333, 0.6667, 0.1799], ["N", 0.3333, 0.1667, 0.1799], ["N", 0.5, 0.5, 0.1799], ["N", 0.6667, 0.8333, 0.1799], ["N", 0.5, 0.0, 0.1799], ["N", 0.6667, 0.3333, 0.1799], ["N", 0.8333, 0.6667, 0.1799], ["N", 0.8333, 0.1667, 0.1799], ["Ga", 0.0, 0.5, 0.2217], ["Ga", 0.1667, 0.8333, 0.2217], ["Ga", 0.0, 0.0, 0.2217], ["Ga", 0.1667, 0.3333, 0.2217], ["Ga", 0.3333, 0.6667, 0.2217], ["Ga", 0.3333, 0.1667, 0.2217], ["Ga", 0.5, 0.5, 0.2217], ["Ga", 0.6667, 0.8333, 0.2217], ["Ga", 0.5, 0.0, 0.2217], ["Ga", 0.6667, 0.3333, 0.2217], ["Ga", 0.8333, 0.6667, 0.2217], ["Ga", 0.8333, 0.1667, 0.2217], ["N", 0.1667, 0.6667, 0.2353], ["N", 0.3333, 1.0, 0.2353], ["N", 0.1667, 0.1667, 0.2353], ["N", 0.3333, 0.5, 0.2353], ["N", 0.5, 0.8333, 0.2353], ["N", 0.5, 0.3333, 0.2353], ["N", 0.6667, 0.6667, 0.2353], ["N", 0.8333, 1.0, 0.2353], ["N", 0.6667, 0.1667, 0.2353], ["N", 0.8333, 0.5, 0.2353], ["N", 0.0, 0.8333, 0.2353], ["N", 1.0, 0.3333, 0.2353], ["H", 0.3333, 1.0, 0.2571], ["H", 0.1667, 0.1667, 0.2571], ["H", 0.3333, 0.5, 0.2571], ["H", 0.5, 0.8333, 0.2571], ["H", 0.6667, 0.6667, 0.2571], ["H", 0.6667, 0.1667, 0.2571], ["H", 0.8333, 0.5, 0.2571], ["H", 0.0, 0.8333, 0.2571], ["H", 1.0, 0.3333, 0.2571], ["O", 0.0408, 0.492, 0.7412], ["O", 0.2848, 0.8296, 0.9056], ["O", 0.335, 0.7075, 0.7497], ["Sc", 0.8281, 0.6671, 0.7785], ["O", 0.5151, 0.0569, 0.8551], ["Sc", 0.1665, 0.6693, 0.9358], ["O", 0.3053, 0.6011, 0.8498], ["O", 0.7259, 0.4904, 0.7987], ["Si", 0.0412, 0.0784, 0.7333], ["O", 0.8029, 0.2847, 0.811], ["Sc", 0.29, 0.7224, 0.709], ["O", 0.7063, 0.5346, 0.9111], ["N", 0.2782, 0.5456, 0.6973], ["O", 0.4766, 0.2932, 0.818], ["O", 0.4194, 0.7234, 0.8001], ["O", 0.0063, 0.0269, 0.961], ["O", 0.0027, 0.2921, 0.6807], ["Sc", 0.372, 0.0356, 0.9298], ["N", 0.8506, 0.5994, 0.7386], ["Sc", 0.7596, 0.7193, 0.7169], ["Sc", 0.3942, 0.8929, 0.7749], ["Si", 0.1596, 0.4517, 0.8439], ["Sc", 0.6395, 0.221, 0.8857], ["Sc", 0.3717, 0.1397, 0.7236], ["O", 0.0384, 0.2194, 0.7428], ["O", 0.166, 0.5031, 0.9148], ["N", 0.5398, 0.0755, 0.7959], ["Si", 0.153, 0.8433, 0.8896], ["Sc", 0.3697, 0.4582, 0.7187], ["Sc", 0.391, 0.0796, 0.8236], ["O", 0.2069, 0.3294, 0.6393], ["Si", 0.8333, 0.6657, 0.8929], ["O", 0.5599, 0.6248, 0.7279], ["O", 0.082, 0.6839, 0.7012], ["N", 0.8383, 0.6864, 0.9587], ["Sc", 0.5048, 0.6828, 0.7637], ["O", 0.3661, 0.1694, 0.6393], ["O", 0.1336, 0.3046, 0.9629], ["O", 0.741, 0.2522, 0.7445], ["O", 0.1407, 0.3165, 0.8647], ["O", 0.1926, 0.8557, 0.8565], ["Sc", 0.8263, 0.2886, 0.6618], ["O", 0.8716, 0.4334, 0.6998], ["O", 0.6642, 0.84, 0.9627], ["O", 0.4776, 0.2265, 0.9065], ["N", 0.6973, 0.543, 0.6858], ["O", 0.0198, 0.0359, 0.641], ["Sc", 0.88, 0.0446, 0.6713], ["Sc", 0.515, 0.3474, 0.9397], ["O", 0.8127, 0.1338, 0.6383], ["O", 0.3633, 0.1735, 0.9596], ["N", 0.5752, 0.8271, 0.8477], ["O", 0.5574, 0.2154, 0.6933], ["O", 0.3633, 0.3045, 0.6936], ["Sc", 0.6493, 0.2806, 0.782], ["O", 0.3332, 0.6756, 0.6374], ["O", 0.6743, 0.3569, 0.9616], ["O", 0.6698, 0.3169, 0.6399], ["Sc", 0.6322, 0.4792, 0.8338], ["O", 0.5561, 0.0427, 0.9091], ["O", 0.4707, 0.955, 0.6331], ["Sc", 0.0082, 0.8588, 0.9384], ["Sc", 0.4767, 0.885, 0.8796], ["O", 0.1644, 0.3901, 0.8121], ["Sc", 0.681, 0.3942, 0.7202], ["N", 0.912, 0.9294, 0.7499], ["O", 0.4207, 0.9867, 0.7348], ["O", 0.7005, 0.7509, 0.7806], ["O", 0.731, 0.3875, 0.8552], ["Sc", 0.1032, 0.119, 0.8833], ["O", 0.1113, 0.6051, 0.7973], ["N", 0.0149, 0.4594, 0.853], ["Si", 0.9985, 0.1631, 0.9493], ["Sc", 0.675, 0.0593, 0.8229], ["Sc", 0.1627, 0.4586, 0.6614], ["Sc", 0.9345, 0.2903, 0.721], ["Sc", 0.6272, 0.0581, 0.7283], ["O", 0.849, 0.1465, 0.9602], ["N", 0.8292, 0.0287, 0.8013], ["O", 0.7766, 0.8421, 0.685], ["O", 0.4937, 0.9906, 0.9607], ["O", 0.1697, 0.8437, 0.9586], ["N", 0.4834, 0.5089, 0.9547], ["Si", 0.4699, 0.8196, 0.6486], ["Sc", 0.2, 0.1511, 0.6662], ["O", 0.9394, 0.0191, 0.8606], ["O", 0.0105, 0.178, 0.9151], ["O", 0.2715, 0.0261, 0.6866], ["N", 0.1781, 0.1425, 0.8118], ["O", 0.6201, 0.848, 0.9053], ["Si", 0.784, 0.9243, 0.7725], ["Sc", 0.8377, 0.4943, 0.9383], ["O", 0.5302, 0.5086, 0.6371], ["O", 0.9754, 0.7949, 0.8034], ["O", 0.1903, 0.0929, 0.745], ["O", 0.0441, 0.0764, 0.6984], ["Sc", 0.2877, 0.4844, 0.9434], ["N", 0.2541, 0.9213, 0.7963], ["Sc", 0.7481, 0.8519, 0.8702], ["O", 0.3449, 0.4663, 0.7649], ["Sc", 0.6473, 0.9835, 0.9386], ["O", 0.7701, 0.6699, 0.8616], ["O", 0.5237, 0.3017, 0.7487], ["O", 0.4851, 0.5464, 0.8254], ["Sc", 0.3307, 0.3437, 0.8012], ["O", 0.6103, 0.8157, 0.6378], ["O", 0.824, 0.343, 0.9108], ["Sc", 0.538, 0.3716, 0.6633], ["Sc", 0.92, 0.6, 0.6655], ["Si", 0.4556, 0.6786, 0.8307], ["O", 0.0056, 0.529, 0.9611], ["Si", 0.9695, 0.567, 0.7234], ["Sc", 0.0076, 0.1535, 0.8232], ["O", 0.6465, 0.9166, 0.7542], ["N", 0.9982, 0.6951, 0.9031], ["O", 0.8359, 0.8056, 0.9078], ["O", 0.7683, 0.1171, 0.6976], ["Sc", 0.6964, 0.6863, 0.6552], ["Sc", 0.434, 0.0588, 0.6662], ["Sc", 0.6737, 0.6936, 0.939], ["Si", 0.8482, 0.3487, 0.8426], ["N", 0.163, 0.9888, 0.905], ["Sc", 0.1132, 0.9806, 0.784], ["O", 0.4513, 0.862, 0.6811], ["Sc", 0.9904, 0.3491, 0.8933], ["Sc", 0.1138, 0.7502, 0.8194], ["N", 0.8697, 0.7023, 0.6379], ["Sc", 0.1844, 0.5254, 0.7729], ["O", 0.8067, 0.202, 0.8615], ["O", 0.3059, 0.6518, 0.9614], ["N", 0.9893, 0.4816, 0.6428]]}, "definitions": "The barrier for holes is the channel's valence edge less the insulator's, and that for electrons is the insulator's conduction edge less the channel's. By our own rule, the glass's valence edge passes over one filled level for every 20 anions, which in oxides usually puts it 0.2 to 0.7 eV under the highest, and with nitrogen can put it further. Its conduction edge passes over up to as many empty levels that are spread over fewer than ten atoms.", "run_times": ["r²SCAN and HSE06 on the channel's crystal (4 atoms): 11 s on 16 vCPUs (Intel Xeon).", "melt, quench and vibrations of the glass with PET-MAD, 6 runs (110 atoms): 986 to 1,568 s each on 4 vCPUs (AMD EPYC, Intel Xeon).", "r²SCAN relaxation of the glass in the DFT code, 6 runs (110 atoms): 119 to 1,119 s each on 16 vCPUs (AMD EPYC, Intel Xeon).", "levels of the glass in the DFT code, once with HSE06 and twice with dielectric-dependent PBE0, 6 runs (110 atoms): 229 to 395 s each on 16 vCPUs (AMD EPYC, Intel Xeon).", "melt and quench of the insulator on the channel with PET-MAD, 10 runs (299 atoms): 839 to 1,743 s each on 16 vCPUs (AMD EPYC, Intel Xeon).", "r²SCAN relaxation of the stack in the DFT code, 10 runs (389 atoms): 345 to 870 s each on 16 vCPUs (AMD EPYC, Intel Xeon)."]}